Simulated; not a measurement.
{"formula": "Ag2PdF8", "space_group": "P2_1/c", "property": "electric field gradients and quadrupole couplings", "method": {"name": "r²SCAN", "program": "dft", "known_error": "In our tests on 74 crystals, none a known magnet or with a U, 83 quadrupole couplings lay typically 10% from the measured ones, but small ones can be far off, and in four salts with nearly degenerate d orbitals Fe's Mössbauer splittings were mostly 1.6 to 3 times too large."}, "notes": ["The gradients are for atoms at rest. Vzz is the tensor's principal value of largest size. A site's number counts its element's sites in the structure's order.", "The gradients are those of the magnetic state, whose order, uneven filling of the orbitals or slight distortion can give a site a gradient or an asymmetry that the structure's symmetry forbids. Where it makes a site's atoms differ, the largest is given.", "The remaining notes are on the crystal's structure and ground state.", "r²SCAN can choose the wrong magnetic order, or give one to a crystal that really has none."], "caution": "Some of these results are doubtful; see the notes after them.", "values": {"sites": {"Ag": {"Vzz_1e21_V_per_m2": 14.8, "asymmetry": 0.9, "Vzz_axis": "towards a neighbouring F"}, "Pd": {"Vzz_1e21_V_per_m2": null}, "F1": {"Vzz_1e21_V_per_m2": 22.7, "asymmetry": 0.34}, "F2": {"Vzz_1e21_V_per_m2": 21.8, "asymmetry": 0.27}, "F3": {"Vzz_1e21_V_per_m2": 15.7, "asymmetry": 0.61}, "F4": {"Vzz_1e21_V_per_m2": 21.0, "asymmetry": 0.47}}}, "structure": {"cell": {"a": 4.508, "b": 11.695, "c": 6.831, "beta": 128.94}, "sites": [["Ag", "4e", 0.2748, 0.1902, 0.5341], ["Pd", "2a", 0, 0, 0], ["F", "4e", 0.0768, 0.5995, 0.3108], ["F", "4e", 0.0948, 0.13, 0.8719], ["F", "4e", 0.4008, 0.7233, 0.1366], ["F", "4e", 0.5231, 0.521, 0.7914]], "relaxed_in": "r²SCAN", "starting_structure": "a guess, made by putting other elements into another crystal's structure, and relaxing or resizing it with learned potentials"}, "ground_state": {"method": "r²SCAN", "program": "dft", "energy_above_hull_meV_per_atom": 32, "magnetic_order": "ferromagnetic"}, "notes_on_the_results": {"notes": ["In 10²¹ V/m², Vzz comes out as −2.42 (asymmetry 0.07) at Pd. That isn't given as a value, since it's what is left of large parts that cancel, on which our codes have disagreed.", "By Löwdin's projections, Ag's d orbitals hold 9.35 electrons, and dxy + dx²−y² − (dxz + dyz)/2 − dz² is +0.47, with z along the axis of Vzz. These counts move charge from anions to cations, so they compare only between sites with like neighbours, and to about 0.03 electron. A positive imbalance makes Vzz more positive, but uneven p orbitals, which aren't counted, often outweigh it.", "Where the asymmetry is near 1, Vzz's sign and axis say little.", "The remaining notes are on the crystal's structure and ground state.", "Without a U, the gap in r²SCAN of a compound with moments on an open d shell can be several times too narrow."]}, "run_times": {"this_property": ["r²SCAN single point with electric field gradients (22 atoms, 168 k-points, spin-polarised): 56 s on 16 vCPUs (AMD EPYC).", "r²SCAN single point (22 atoms, 168 k-points, spin-polarised): 77 s on 16 vCPUs (AMD EPYC).", "Together these used 35 vCPU-minutes."]}}